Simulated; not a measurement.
{"material": "amorphous Er₀.₈Ba₀.₂O₀.₈₅N₀.₃₇ on GaN", "family": "amorphous insulators on GaN and silicon carbide", "design": {"channel": "GaN", "host": "Er", "guest": "Ba", "share": 0.2, "nitrogen": 0.3}, "what": "one cell of amorphous Er₀.₈Ba₀.₂O₀.₈₅N₀.₃₇", "formula": "Ba9Er36N16O39", "method": "Quenched from the melt with the learned potential PET-MAD, which also gave the vibrations, and relaxed with its cell in r²SCAN (our DFT code). The gap with vibrations is from one snapshot, so its difference from the gap at rest is noisy. A gap is at Γ. It passes over one filled level for every 20 anions, and up to as many empty ones that are spread over fewer than ten atoms. The optical permittivity is from r²SCAN in VASP.", "check_against_measurements": {"summary": "Barriers for holes were compared with 18 photoemission values from three groups, mostly of simple oxides on GaN. A change of insulator within one group's values was 0.63 eV off, against 1.03 eV for predicting no change, but among the metal oxides alone it was hardly better than predicting no change. Barriers for electrons failed the same check (1.6 eV off, no better than no change), and oxynitrides, the interface's own dipole and the other properties are unchecked.", "properties": {"barrier for holes": {"bar": "missed, with an error in a change of 0.63 eV, where 0.5 was allowed and predicting no change gives 1.03", "least_change_taken_as_resolved": "0.65 eV"}}, "failed": {"barrier for electrons": "an error in a change of 1.63 eV, against a bar of 0.50 and 1.60 for predicting no change"}}, "known_limit": "Against 12 measured cases on GaN and SiC, ten of this method's conduction edges were within about 0.8 eV, as often high as low. MgO's was about 3 eV too low, and that of an oxide of Al and Ti 1.5 eV too high. So a change in the barrier for electrons between insulators was no better than predicting none. Where our DFT code holds a lanthanide's 4f shell in the core, it uses pslibrary's PAW files with an added f projector. That projector was set by agreement with VASP, so a repeat in VASP isn't wholly independent.", "caveats": ["The learned potential treated Er as Y. DFT has Er with its 4f shell in the core, so the edges leave out any 4f levels.", "By our own rule, a cell is partly crystallised if its cations' strongest Bragg peak is over half a perfect crystal's. Glassy ones have 0.15 to 0.4 of it, and some lie between.", "The hybrid's gaps of these glasses can miss those of real films by about 2 eV either way. Silica's is 9.9 eV against a measured 8.9 (Afanas'ev and Stesmans, 2000), and MgO's barriers on GaN are 2.3 eV for holes and 0.1 for electrons, against a measured 1.2 and 2.8 (Supardan and colleagues, 2019)."], "quench_ps": 13.8, "partly_crystallised": false, "density_g_cm3": 8.013, "optical_permittivity_zz": 4.476, "gap_ev": {"r2scan": 2.29, "hse06": 2.99, "dielectric_dependent_pbe0": 3.511, "dielectric_dependent_pbe0_with_vibrations": 3.331}, "cations": {"Ba": {"anions_around": 4.778, "median_bond_angstrom": 2.689}, "Er": {"anions_around": 5.5, "median_bond_angstrom": 2.277}}, "largest_force_left_ev_angstrom": 0.044, "structure_from_learned_potential": {"lattice_angstrom": [[12.127, 0.0, 0.0], [0.0, 12.127, 0.0], [0.0, 0.0, 12.127]], "sites_fractional": [["Ba", 0.92, 0.5154, 0.9376], ["Ba", 0.8246, 0.0549, 0.2887], ["Ba", 0.3447, 0.1584, 0.4703], ["Er", 0.2591, 0.8653, 0.9185], ["Er", 0.9882, 0.7832, 0.0537], ["O", 0.9832, 0.1175, 0.9205], ["N", 0.7494, 0.5987, 0.8075], ["Er", 0.3163, 0.129, 0.1692], ["O", 0.7237, 0.1043, 0.969], ["O", 0.2173, 0.2951, 0.5932], ["O", 0.7322, 0.16, 0.4826], ["N", 0.1828, 0.0099, 0.2256], ["O", 0.2005, 0.5029, 0.46], ["Er", 0.0965, 0.1111, 0.3473], ["O", 0.1625, 0.0315, 0.5019], ["O", 0.4521, 0.601, 0.448], ["O", 0.8831, 0.9205, 0.4444], ["O", 0.4427, 0.2048, 0.0294], ["Er", 0.4968, 0.8368, 0.0504], ["N", 0.6401, 0.8155, 0.9177], ["Er", 0.861, 0.2865, 0.5802], ["N", 0.9616, 0.4418, 0.5348], ["Ba", 0.7651, 0.7721, 0.2561], ["N", 0.9422, 0.7351, 0.6526], ["Er", 0.5118, 0.9537, 0.2916], ["O", 0.2696, 0.3614, 0.8452], ["Er", 0.0918, 0.6835, 0.7595], ["Er", 0.5378, 0.9044, 0.7829], ["O", 0.0276, 0.3529, 0.0101], ["O", 0.0867, 0.6776, 0.9394], ["O", 0.1658, 0.8535, 0.7635], ["O", 0.0, 0.5299, 0.7565], ["O", 0.4724, 0.06, 0.6975], ["Er", 0.831, 0.2035, 0.8646], ["N", 0.6208, 0.9578, 0.1452], ["Er", 0.4944, 0.6919, 0.2935], ["Er", 0.5955, 0.7564, 0.5528], ["Er", 0.0255, 0.9676, 0.8252], ["O", 0.8321, 0.6774, 0.0695], ["O", 0.2444, 0.5825, 0.7014], ["Er", 0.0989, 0.4292, 0.6569], ["Er", 0.1197, 0.2499, 0.8879], ["N", 0.9646, 0.0108, 0.6586], ["O", 0.9976, 0.2105, 0.4765], ["Er", 0.67, 0.6454, 0.9808], ["Er", 0.4065, 0.3715, 0.9669], ["Er", 0.2936, 0.6379, 0.5307], ["Er", 0.5864, 0.478, 0.523], ["O", 0.0979, 0.7322, 0.1973], ["O", 0.7069, 0.2204, 0.2155], ["Er", 0.0594, 0.0616, 0.0862], ["O", 0.7611, 0.1605, 0.706], ["N", 0.1846, 0.7715, 0.4644], ["Er", 0.3766, 0.1279, 0.8594], ["N", 0.4525, 0.772, 0.6804], ["O", 0.4853, 0.5051, 0.679], ["O", 0.7639, 0.3593, 0.9178], ["N", 0.5896, 0.8158, 0.3819], ["O", 0.5869, 0.6881, 0.1404], ["Er", 0.415, 0.6328, 0.7923], ["Er", 0.3703, 0.3663, 0.6873], ["Er", 0.7592, 0.9355, 0.0073], ["N", 0.4933, 0.2845, 0.798], ["O", 0.2008, 0.1045, 0.7805], ["O", 0.7148, 0.3919, 0.634], ["O", 0.1056, 0.9143, 0.9918], ["Ba", 0.8608, 0.3472, 0.1624], ["Er", 0.093, 0.1448, 0.6281], ["Er", 0.5977, 0.1395, 0.0978], ["Er", 0.0224, 0.8709, 0.5458], ["O", 0.6872, 0.8822, 0.6599], ["N", 0.3898, 0.8244, 0.2194], ["O", 0.5193, 0.5189, 0.9214], ["Er", 0.6124, 0.241, 0.3663], ["N", 0.4763, 0.1393, 0.2895], ["N", 0.1991, 0.183, 0.0386], ["O", 0.3062, 0.4241, 0.1168], ["O", 0.8939, 0.8642, 0.8962], ["O", 0.7032, 0.6165, 0.5337], ["Er", 0.7967, 0.7786, 0.7723], ["Ba", 0.0332, 0.6229, 0.3773], ["Ba", 0.2333, 0.6165, 0.0751], ["Er", 0.7983, 0.0124, 0.5852], ["N", 0.2165, 0.2481, 0.309], ["O", 0.0392, 0.4362, 0.2595], ["O", 0.4899, 0.2959, 0.5414], ["O", 0.9965, 0.2793, 0.7243], ["N", 0.4142, 0.9607, 0.921], ["O", 0.5866, 0.4136, 0.3561], ["Er", 0.1457, 0.3314, 0.1453], ["Ba", 0.3761, 0.4146, 0.3193], ["O", 0.8946, 0.9252, 0.1329], ["Ba", 0.3011, 0.922, 0.6239], ["Er", 0.5857, 0.1988, 0.6663], ["Er", 0.8508, 0.5633, 0.6366], ["Er", 0.642, 0.4387, 0.8039], ["Er", 0.2153, 0.8427, 0.2847], ["Er", 0.0909, 0.3612, 0.4134], ["O", 0.9818, 0.175, 0.2121], ["O", 0.3603, 0.7209, 0.9482]]}, "structure_after_r2scan": {"lattice_angstrom": [[11.51, -0.559, 0.183], [-0.559, 12.336, 0.102], [0.183, 0.102, 11.86]], "sites_fractional": [["Ba", 0.9159, 0.5062, 0.9488], ["Ba", 0.8023, 0.06, 0.2803], ["Ba", 0.3405, 0.1603, 0.4684], ["Er", 0.2564, 0.837, 0.914], ["Er", 0.9835, 0.7775, 0.0479], ["O", 0.9771, 0.0988, 0.9289], ["N", 0.7449, 0.6014, 0.8082], ["Er", 0.3136, 0.146, 0.1821], ["O", 0.7214, 0.1059, 0.9606], ["O", 0.21, 0.3095, 0.584], ["O", 0.7223, 0.1711, 0.4902], ["N", 0.1833, 0.0126, 0.2395], ["O", 0.2278, 0.5153, 0.4171], ["Er", 0.077, 0.0996, 0.3593], ["O", 0.1572, 0.0343, 0.5153], ["O", 0.4761, 0.6056, 0.4521], ["O", 0.9088, 0.9591, 0.4379], ["O", 0.4463, 0.2041, 0.0315], ["Er", 0.4956, 0.8376, 0.0435], ["N", 0.6465, 0.817, 0.9123], ["Er", 0.8624, 0.2935, 0.5876], ["N", 0.9792, 0.4444, 0.5458], ["Ba", 0.7699, 0.7726, 0.2576], ["N", 0.9456, 0.7319, 0.6442], ["Er", 0.5039, 0.9547, 0.2829], ["O", 0.2545, 0.3774, 0.8307], ["Er", 0.0923, 0.688, 0.7475], ["Er", 0.543, 0.8987, 0.7756], ["O", 0.0048, 0.3291, 0.998], ["O", 0.0974, 0.6886, 0.9349], ["O", 0.1722, 0.8575, 0.7562], ["O", 0.9945, 0.5325, 0.7637], ["O", 0.4899, 0.0544, 0.6958], ["Er", 0.844, 0.2178, 0.8753], ["N", 0.6216, 0.9654, 0.1372], ["Er", 0.4797, 0.7031, 0.2933], ["Er", 0.602, 0.7483, 0.5451], ["Er", 0.0429, 0.969, 0.83], ["O", 0.8228, 0.655, 0.0779], ["O", 0.2374, 0.5854, 0.6925], ["Er", 0.1043, 0.429, 0.6858], ["Er", 0.1195, 0.2403, 0.8914], ["N", 0.9609, 0.0011, 0.6716], ["O", 0.9906, 0.2076, 0.4886], ["Er", 0.6593, 0.647, 0.9789], ["Er", 0.3831, 0.3581, 0.9668], ["Er", 0.3036, 0.6391, 0.5248], ["Er", 0.5972, 0.4808, 0.5171], ["O", 0.079, 0.7308, 0.1991], ["O", 0.7123, 0.2357, 0.213], ["Er", 0.0632, 0.0466, 0.0923], ["O", 0.7697, 0.1666, 0.7109], ["N", 0.1972, 0.7724, 0.4646], ["Er", 0.3805, 0.114, 0.8657], ["N", 0.4528, 0.761, 0.6747], ["O", 0.4867, 0.4999, 0.677], ["O", 0.7499, 0.3562, 0.9136], ["N", 0.5849, 0.8276, 0.3802], ["O", 0.5761, 0.6904, 0.1423], ["Er", 0.4096, 0.6193, 0.7895], ["Er", 0.3724, 0.3549, 0.6823], ["Er", 0.7688, 0.948, 0.9964], ["N", 0.4829, 0.2762, 0.7959], ["O", 0.2023, 0.1131, 0.7797], ["O", 0.716, 0.397, 0.6365], ["O", 0.1194, 0.9118, 0.9955], ["Ba", 0.8106, 0.4195, 0.2087], ["Er", 0.0885, 0.1489, 0.6337], ["Er", 0.6035, 0.1464, 0.0923], ["Er", 0.0251, 0.8827, 0.5492], ["O", 0.6973, 0.8801, 0.6498], ["N", 0.3797, 0.8221, 0.2113], ["O", 0.5079, 0.508, 0.9265], ["Er", 0.6141, 0.2447, 0.3708], ["N", 0.4797, 0.1343, 0.2896], ["N", 0.203, 0.188, 0.0376], ["O", 0.2878, 0.4159, 0.1127], ["O", 0.9025, 0.853, 0.8968], ["O", 0.7222, 0.6216, 0.5215], ["Er", 0.8012, 0.7816, 0.7656], ["Ba", 0.029, 0.6146, 0.3923], ["Ba", 0.2249, 0.6061, 0.0899], ["Er", 0.8037, 0.0262, 0.5869], ["N", 0.2149, 0.2491, 0.3142], ["O", 0.0266, 0.4241, 0.2666], ["O", 0.4989, 0.3001, 0.534], ["O", 0.9947, 0.2754, 0.7358], ["N", 0.4162, 0.9476, 0.9139], ["O", 0.6293, 0.4187, 0.3484], ["Er", 0.1074, 0.3091, 0.1523], ["Ba", 0.385, 0.4198, 0.3004], ["O", 0.8952, 0.9194, 0.1288], ["Ba", 0.3203, 0.9169, 0.6036], ["Er", 0.5942, 0.2041, 0.665], ["Er", 0.8523, 0.5621, 0.6436], ["Er", 0.6334, 0.4363, 0.8085], ["Er", 0.2053, 0.8433, 0.2809], ["Er", 0.1047, 0.3622, 0.4242], ["O", 0.99, 0.1588, 0.2125], ["O", 0.3661, 0.706, 0.9459]]}, "run_times": ["r²SCAN and HSE06 on the channel's crystal in our DFT code (4 atoms): 11 s on 16 vCPUs (Intel Xeon).", "melt, quench and vibrations of the glass with PET-MAD, 6 runs (100 atoms): 1,430 to 2,429 s each on 4 vCPUs (AMD EPYC).", "r²SCAN relaxation of the glass in our DFT code, 6 runs (100 atoms): 231 to 863 s each on 16 vCPUs (Intel Xeon).", "levels of the glass in our DFT code, once with HSE06 and twice with dielectric-dependent PBE0, 6 runs (100 atoms): 412 to 909 s each on 16 vCPUs (Intel Xeon).", "melt and quench of the insulator on the channel with PET-MAD, 10 runs (278 atoms): 721 to 1,579 s each on 16 vCPUs (AMD EPYC, Intel Xeon).", "r²SCAN relaxation of the stack in our DFT code, 10 runs (368 atoms): 763 to 2,109 s each on 16 vCPUs (Intel Xeon)."]}